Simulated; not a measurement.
{"formula": "CuAg4S2", "space_group": "R-3m", "property": "orbital make-up of the electronic states", "method": {"name": "r²SCAN, with Löwdin's projections of the states", "program": "our DFT code", "known_error": "In our tests on 61 crystals, our DFT code and VASP agreed within 0.05 eV on a centre and 1 point on a share nine times in ten, but another choice of orbitals often changes a share by 10 to 60% of itself, and typically moves a centre by 0.1 eV, or by 0.3 for an early metal's d and 0.7 for a metal's p."}, "notes": ["Our DFT code projects the states on free atoms' orbitals, made orthogonal by Löwdin's method, and our own script averages over energy, so counts and shares are approximate.", "A shell's centre is the mean energy of the middle 80% of its filled states, over all its element's atoms, and its marks are the means around their 10% and 90% points. Its count includes its share of the bonds, so a formally empty shell has one too.", "Energies are from the Fermi level, and states are counted down to −12 eV, or −17 for S 3p. A shell may have gaps between its marks, so its centre is a mean and needn't be a level. Weight in a distant band can pull a mark far out, and the centre too.", "Densities of states are of both spins, and are converged to about 5%, except beside narrow peaks and in dips. Those at the Fermi level are averaged over about 0.1 eV, so beside a steep edge they take in its tail."], "caution": "Some of these results are doubtful; see the notes after them.", "values": {"filled_shells": {"Cu 3d": {"electrons_per_atom": 9.7, "centre_eV": -3.49, "lower_mark_eV": -5.3, "upper_mark_eV": -2.4}, "Ag 4d": {"electrons_per_atom": 9.8, "centre_eV": -4.8, "lower_mark_eV": -6.1, "upper_mark_eV": -3.3}, "S 3p": {"electrons_per_atom": 4.9, "centre_eV": -4.07, "lower_mark_eV": -6.5, "upper_mark_eV": -1.5}}, "states_at_the_fermi_level_per_eV_per_atom": 0.37, "mean_states_per_eV_per_atom_in_ranges_from_the_fermi_level": {"−1.5 to 0 eV": 0.18, "−0.3 to 0 eV": 0.29, "0 to 0.3 eV": 0.37, "0 to 1.5 eV": 0.24}, "shares_at_the_fermi_level_percent": {"S 3p": 38, "Cu 3d": 11, "Ag 4d": 9, "the rest": 42}, "states_at_the_fermi_level_per_eV_per_atom_of_its_element": {"Cu 3d": 0.29, "Ag 4d": 0.057, "S 3p": 0.49}}, "structure": {"cell": {"a": 4.518, "c": 21.7}, "sites": [["Cu", "3a", 0, 0, 0], ["Ag", "6c", 0, 0, 0.2357], ["Ag", "6c", 0, 0, 0.3677], ["S", "6c", 0, 0, 0.1038]], "relaxed_in": "r²SCAN", "starting_structure": "a calculated one from the Alexandria database"}, "ground_state": {"method": "r²SCAN", "program": "our DFT code", "energy_above_hull_meV_per_atom": 96, "magnetic_order": "none"}, "notes_on_the_results": {"notes": ["Within 1.5 eV of the Fermi level the density of states, per eV and atom and averaged over about 0.1 eV, is highest (0.42) at +0.10 eV. It stays above half of that from −0.38 to +0.33 eV. Within 1.5 eV of the Fermi level it is lowest (0.019) at −0.75 eV.", "The rest of the states lies in shells that aren't named, such as most elements' outer s, or in no orbital, as between the atoms. At the Fermi level it is so large that the named shells are a poor description. Most metals' empty p shells aren't projected on, so their neighbours' counts and shares take in part of that weight."]}, "run_times": {"this_property": ["Our DFT code, r²SCAN single point with density of states (7 atoms, 9×9×9 k-mesh, 17×17×17 k-mesh for the density of states): 29 s on 16 vCPUs (Intel Xeon)."]}}